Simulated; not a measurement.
{"formula": "Na3AsF6", "space_group": "P2_1/c", "property": "orbital make-up of the electronic states", "method": {"name": "r²SCAN, with Löwdin's projections of the states", "program": "our DFT code", "known_error": "In our tests on 61 crystals, our DFT code and VASP agreed within 0.05 eV on a centre and 1 point on a share nine times in ten, but another choice of orbitals often changes a share by 10 to 60% of itself, and typically moves a centre by 0.1 eV, or by 0.3 for an early metal's d and 0.7 for a metal's p."}, "notes": ["Our DFT code projects the states on free atoms' orbitals, made orthogonal by Löwdin's method, and our own script averages over energy, so counts and shares are approximate.", "A shell's centre is the mean energy of the middle 80% of its filled states, over all its element's atoms, and its marks are the means around their 10% and 90% points. Its count includes its share of the bonds, so a formally empty shell has one too.", "What a shell has below the lowest energy that is counted, as in the 2s bands of N, O and F, is left out, so its count can be short.", "Energies are from the valence-band top, and states are counted down to −12 eV, or −17 for As 4s. A shell may have gaps between its marks, so its centre is a mean and needn't be a level. Weight in a distant band can pull a mark far out, and the centre too.", "The shares of the highest filled and the lowest empty state are means over any states that are degenerate with them. Those within 0.3 eV can differ, since a flatter band nearby can outweigh that state.", "The rest of the states lies in shells that aren't named, such as most elements' outer s, or in no orbital, as between the atoms. Most metals' empty p shells aren't projected on, so their neighbours' counts and shares take in part of that weight.", "The remaining notes are on the crystal's structure and ground state.", "The gap of a halide in r²SCAN is typically 25 to 35% too narrow, by our tests."], "values": {"filled_shells": {"As 4s": {"electrons_per_atom": 1.8, "centre_eV": -7.19, "lower_mark_eV": -10.2, "upper_mark_eV": 0.0}, "As 4p": {"electrons_per_atom": 1.2, "centre_eV": -5.48, "lower_mark_eV": -5.7, "upper_mark_eV": -5.2}, "F 2p": {"electrons_per_atom": 5.7, "centre_eV": -3.61, "lower_mark_eV": -5.3, "upper_mark_eV": -2.6}}, "shares_within_0.3_eV_of_the_valence_band_top_percent": {"F 2p": 66, "As 4s": 30, "the rest": 4}, "shares_within_0.3_eV_of_the_conduction_band_bottom_percent": {"As 4p": 61, "F 2p": 19, "the rest": 20}, "shares_of_the_highest_filled_state_percent": {"F 2p": 66, "As 4s": 32, "the rest": 1}, "shares_of_the_lowest_empty_state_percent": {"As 4p": 57, "F 2p": 17, "the rest": 26}}, "structure": {"cell": {"a": 5.561, "b": 5.836, "c": 9.725, "beta": 123.74}, "sites": [["Na", "2a", 0, 0, 0], ["Na", "4e", 0.22, 0.063, 0.7406], ["As", "2d", 0.5, 0, 0.5], ["F", "4e", 0.1411, 0.1808, 0.4421], ["F", "4e", 0.2433, 0.7111, 0.4185], ["F", "4e", 0.3982, 0.07, 0.2652]], "relaxed_in": "r²SCAN", "starting_structure": "a calculated one from the Alexandria database"}, "ground_state": {"method": "r²SCAN", "program": "our DFT code", "energy_above_hull_meV_per_atom": 69, "magnetic_order": "none"}, "run_times": {"this_property": ["Our DFT code, r²SCAN single point with density of states (20 atoms, 75 k-points, 700-point k-mesh for the density of states): 55 s on 16 vCPUs (Intel Xeon)."]}}